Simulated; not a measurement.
{"formula": "Cu3Cr(PO4)4", "space_group": "Pm", "property": "dielectric response", "method": {"name": "PBEsol+U (U = 2.8 eV on Cr and 7 eV on Cu) perturbation theory, at 0 K", "program": "dft", "known_error": "In our tests of PBEsol on magnetic insulators, nearly all with a U, the electronic permittivity was typically 17% above the measured one (17 crystals, whose mean errors ran from 5 to 40%), and the static one typically 15% off, mostly too high, and at worst by about 43% (19, many measured at room temperature)."}, "notes": ["The remaining notes are on the crystal's structure and ground state.", "r²SCAN can choose the wrong magnetic order, or give one to a crystal that really has none."], "caution": "The crystal's structure or ground state is in some doubt; see the notes after the results.", "structure": {"cell": {"a": 4.911, "b": 5.9, "c": 9.861, "beta": 92.62}, "sites": [["Cu", "1a", 0, 0, 0], ["Cu", "1a", 0.2608, 0, 0.4917], ["Cu", "1b", 0.5086, 0.5, 0.8848], ["Cr", "1b", 0.852, 0.5, 0.4051], ["P", "1a", 0.4398, 0, 0.8038], ["P", "1a", 0.8268, 0, 0.2891], ["P", "1b", 0.3101, 0.5, 0.5838], ["P", "1b", 0.9683, 0.5, 0.0862], ["O", "1a", 0.1344, 0, 0.3129], ["O", "1a", 0.1339, 0, 0.8295], ["O", "1a", 0.4707, 0, 0.6509], ["O", "1a", 0.7575, 0, 0.1369], ["O", "1b", 0.0316, 0.5, 0.24], ["O", "1b", 0.2692, 0.5, 0.7357], ["O", "1b", 0.6079, 0.5, 0.5548], ["O", "1b", 0.6574, 0.5, 0.0601], ["O", "2c", 0.107, 0.2981, 0.0188], ["O", "2c", 0.1347, 0.309, 0.5105], ["O", "2c", 0.5952, 0.2, 0.8717], ["O", "2c", 0.6976, 0.2129, 0.358]], "relaxed_in": "r²SCAN", "starting_structure": "a calculated one from the Alexandria database"}, "values": {"static_permittivity": null, "electronic_permittivity": null, "ionic_permittivity": null, "refractive_index": null, "principal_refractive_indices": null, "birefringence": null, "reflectance_below_the_gap": null, "electronic_polarisability_Å3_per_formula_unit": null, "static_permittivity_tensor": null, "electronic_permittivity_tensor": null, "born_charges_e": null, "infrared_active_frequencies_cm-1": null, "permittivity_that_each_adds": null, "other_optical_frequencies_cm-1": null, "highest_polar_longitudinal_frequency_cm-1": null}, "ground_state": {"method": "r²SCAN", "program": "dft", "energy_above_hull_meV_per_atom": 92, "magnetic_order": "ferromagnetic", "kind_of_order_is_decided_in_this_method": false}, "notes_on_the_results": {"notes": ["No permittivity is given. In r²SCAN the gap is under 0.3 eV, so the crystal was relaxed again in PBEsol+U, with a U of 2.8 eV on Cr and 7 eV on Cu. These results are for that crystal, and the structure that is given is the one from which it began. The new cell is 1.3% smaller. In PBEsol+U the crystal has no gap, so it screens a steady field completely.", "The remaining notes are on the crystal's structure and ground state.", "The magnetic order is undecided, since the lowest states are too close to rank with confidence.", "Without a U, the gap in r²SCAN of a compound with moments on an open d shell can be several times too narrow."]}, "run_times": {"this_property": ["r²SCAN+U single point, 8 runs (24 atoms, spin-polarised): from 31 s (16 k-points, light settings) to 96 s (36 k-points) on 4 vCPUs (Intel Xeon), summing to 8.3 min.", "r²SCAN+U single point (24 atoms, 336 k-points, spin-polarised): 57 s on 16 vCPUs (Intel Xeon).", "r²SCAN+U search for the lowest filling of the orbitals, 2 runs (24 atoms, 12 k-points, spin-polarised, light settings): 63 s to 2.4 min each on 4 vCPUs (Intel Xeon).", "r²SCAN+U relaxation (24 atoms, 140 k-points, spin-polarised, 11 steps): 1.8 min on 16 vCPUs (Intel Xeon).", "PBEsol+U single point, 12 runs (24 atoms, spin-polarised): from 13 s (24 k-points, light settings) to 73 s (36 k-points) on 4 vCPUs, summing to 7.5 min.", "PBEsol+U single point (24 atoms, 320 k-points, spin-polarised): 1.8 min on 16 vCPUs (Intel Xeon).", "PBEsol+U search for the lowest filling of the orbitals, 2 runs (24 atoms, 12 k-points, spin-polarised, light settings): 16 s to 4.0 min each on 4 vCPUs.", "PBEsol+U relaxation (24 atoms, 140 k-points, spin-polarised, 9 steps): 49 s on 16 vCPUs (AMD EPYC).", "PBEsol+U single point with band energies, 2 runs (24 atoms, 320 k-points, spin-polarised): 34 s (bands at 20 k-points) and 4.0 min (bands at 243 k-points) on 16 vCPUs.", "Together these used 4.2 vCPU-hours."]}}